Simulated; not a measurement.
{"formula": "Ti2Ni2Ga", "space_group": "P4/mbm", "property": "optical response and colour of a metal", "method": {"name": "r²SCAN", "program": "dft", "known_error": "In our tests on 21 metals, its reflectance near 633 nm missed the measured one by 4 percentage points in the median, but by 19 to 28 in copper, TiN and AuAl₂, and in an earlier test by 38 in VN."}, "notes": ["The spectrum is that of independent particles, without local fields or spin–orbit coupling. The free electrons' damping isn't calculated, but taken as 0.1 eV. The transitions between bands are smeared by 0.1 eV, and their lifetimes, which would smooth peaks and dips, are left out.", "A reflectance is a flat surface's at normal incidence, and the colour is that of its mirror reflection in daylight. They and ε are means over polarisations. The film is free-standing and has that mean ε, and the sunlight is AM1.5G. The sphere is far smaller than the wavelength, and a value for a range is a mean over photon energy.", "The lowest plasmon is taken as the first energy at which ε₁ rises through zero with an ε₂ under 2, or under 5 if that zero is sharp. The strongest peak of energy loss can lie far higher. Over 8 eV ε₁ often grazes zero, so the plasmon can be many eV wide, and another zero could have counted. Its energy hasn't been tested against measurement."], "structure": {"cell": {"a": 6.704, "c": 3.036}, "sites": [["Ti", "4g", 0.1708, 0.6708, 0], ["Ni", "4h", 0.3719, 0.8719, 0.5], ["Ga", "2b", 0, 0, 0.5]], "relaxed_in": "r²SCAN", "starting_structure": "a calculated one from the Open Quantum Materials Database"}, "values": {"unscreened_plasma_energy_of_free_electrons_eV": 3.78, "least_unscreened_plasma_energy_over_polarisations_eV": 2.31, "polarisation_of_plasmon_and_onset": "along c", "lowest_plasmon_eV": 15.93, "interband_onset_eV": null, "reflectance_percent": {"450 nm": 58, "550 nm": 57, "633 nm": 59, "650 nm": 58}, "permittivity_at_633_nm": {"ε1": 1.5, "ε2": 32}, "interband_ε2": {"0.5 eV": 43, "0.75 eV": 37, "1 eV": 44, "1.25 eV": 36, "1.5 eV": 25, "2 eV": 31, "3 eV": 17, "5 eV": 9.6}, "colour_CIELAB": {"L*": 81, "a*": 2, "b*": 0, "C*": 2}, "sunlight_absorbed_by_an_opaque_piece_percent": 40, "daylight_through_a_10_nm_film_percent": 17, "width_of_hyperbolic_range_eV": 0.0, "absorption_of_a_small_sphere_in_water_um2_per_um3": {"400 to 700 nm": 12, "700 to 1350 nm": 4.2}, "mean_interband_ε2_from_800_to_2500_nm": 38}, "ground_state": {"method": "r²SCAN", "program": "dft", "energy_above_hull_meV_per_atom": 7, "magnetic_order": "none"}, "notes_on_the_results": {"notes": ["The free electrons' plasma energy is 3.78 eV (2.3 across c and 5.7 along c). The plasmon is given for light polarised along c, where the crystal conducts best. That polarisation's ε₁ first rises through zero at 1.69 eV, but with an ε₂ of 17 that is too damped to count as a plasmon. The lowest zero that is sharp, or has little loss, is the plasmon at 15.93 eV.", "Up to 8 eV, the mean ε₂ of the transitions between bands has local peaks of 47 at 1.1 eV and 33 at 1.9 eV. For light polarised along c, the ε₂ of the transitions between bands is already over 1 at 0.3 eV, the lowest energy that is looked at, so no onset is given. A clear window, in which it stays under 1 just above the plasmon, is looked for only where the plasmon lies under 5 eV.", "At 633 nm, by axis, ε is −0.39 + 40i across c and 5.3 + 18i along c. Depending on the polarisation, it reflects 64% across c and 48% along c, a contrast of 16 points.", "The absorption of a small sphere of it in water has no strong, clear peak between 0.5 and 5 eV, but rises to 50 μm² per μm³ by 5 eV. The sphere's plasmon needs ε₁ near −3.5 and a small ε₂.", "From 0.3 eV, the lowest energy that is looked at, to 1.68 eV, ε₁ is negative for one polarisation and positive for another, and that is the widest of several such stretches. But to count as hyperbolic it has to be larger in size than ε₂ in both, and no such range is 0.05 eV wide. Within that stretch it comes nearest at 0.48 eV, where ε is 37 + 46i across c and −116 + 71i along c.", "The remaining notes are on the crystal's structure and ground state.", "The crystal lies 7 meV per atom above another structure of this formula, one built by analogy with a form of Ti₂Ni₂In, in space group P4_2/mnm."]}, "run_times": {"this_property": ["r²SCAN single point with independent-particle optics (10 atoms, 448 k-points, 112-point k-mesh for the optics, 159 bands, k·p interpolation between the k-points): 2.1 min on 4 vCPUs (AMD EPYC)."]}}